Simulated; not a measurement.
{"formula": "CdSbS2Cl", "space_group": "Pnma", "property": "phonon spectrum", "method": {"name": "harmonic phonons by finite displacements in r²SCAN", "program": "Our DFT code for the forces and phonopy 4.13 for the interpolation, with our own scripts for the force constants and sums", "known_error": "In our tests of r²SCAN, 11 of 136 crystals with a measured structure had an imaginary mode, and in 7 crystals whose lowest mode was at 20i to 73i cm⁻¹, VASP's lay within 9 cm⁻¹ of it."}, "notes": ["The force constants are from frozen waves at 8 distinct wavevectors, on a superlattice that is at least 7 Å across. One further wave was calculated apart, and the interpolation doesn't use it.", "The LO–TO splitting is from Born charges and ε∞ found by perturbation theory in our DFT code with r²SCAN.", "The optical frequencies at Γ are without the shift of the longitudinal modes.", "The dispersion's lines are in the reciprocal axes of the conventional cell, and run from Γ up to the wave that doubles the primitive cell. A point with * is interpolated, which is least sure for the lowest branches, and can make a real mode imaginary. At ζ = 0 the longitudinal modes have their shift for that direction. On a superlattice under 10 Å across, a low mode with * can be off by half or more, as one was in our test of HfVGe. Here the interpolation may well make the lowest modes too soft.", "A negative frequency is an imaginary one.", "Wavevectors q are in the reciprocal axes of the conventional cell.", "The values leave out spin–orbit coupling.", "The remaining notes are on the crystal's structure and ground state.", "The gap in r²SCAN is typically 20 to 30% too narrow, by our tests."], "caution": "Some of these results are doubtful; see the notes after them.", "structure": {"cell": {"a": 9.689, "b": 3.923, "c": 12.589}, "sites": [["Cd", "4c", -0.0029, 0.25, 0.2321], ["Sb", "4c", 0.316, 0.25, 0.9654], ["S", "4c", 0.0516, 0.25, 0.6104], ["S", "4c", 0.2392, 0.25, 0.3324], ["Cl", "4c", 0.431, 0.25, 0.6084]], "relaxed_in": "r²SCAN", "starting_structure": "a measured one from the Crystallography Open Database"}, "values": {"has_imaginary_modes": null, "highest_frequency_cm-1": 340, "optical_frequencies_at_gamma_cm-1": [27, 27, 32, 44, 47, 48, 49, 49, 51, 51, 52, 61, 67, 74, 78, 83, 85, 90, 100, 100, 100, 103, 112, 113, 122, 124, 148, 167, 169, 170, 175, 177, 177, 181, 183, 184, 193, 195, 206, 212, 213, 214, 216, 218, 222, 258, 272, 272, 274, 280, 288, 288, 301, 317, 319, 330, 334], "highest_longitudinal_frequency_at_gamma_cm-1": 340, "frequencies_at_zone_boundary_cm-1": {"q = (0, 0, 1/2)": [25, 25, 27, 27, 27, 27, 38, 38, 43, 43, 55, 55, 56, 56, 62, 62, 70, 70, 83, 83, 95, 95, 106, 106, 108, 108, 118, 118, 145, 145, 164, 164, 176, 176, 181, 181, 183, 183, 190, 190, 209, 209, 215, 215, 217, 217, 219, 219, 271, 271, 276, 276, 282, 282, 300, 300, 317, 317, 333, 333], "q = (1/2, 0, 0)": [26, 26, 28, 28, 30, 30, 43, 43, 50, 50, 51, 51, 55, 55, 62, 62, 72, 72, 90, 90, 94, 94, 107, 107, 113, 113, 120, 120, 126, 126, 165, 165, 174, 174, 179, 179, 186, 186, 195, 195, 201, 201, 211, 211, 213, 213, 220, 220, 263, 263, 271, 271, 289, 289, 304, 304, 318, 318, 336, 336], "q = (1/2, 0, 1/2)": [27, 27, 27, 27, 30, 30, 44, 44, 44, 44, 55, 55, 56, 56, 64, 64, 73, 73, 85, 85, 100, 100, 107, 107, 111, 111, 118, 118, 130, 130, 161, 161, 181, 181, 182, 182, 188, 188, 190, 190, 200, 200, 208, 208, 217, 217, 218, 218, 262, 262, 271, 271, 291, 291, 300, 300, 318, 318, 335, 335], "q = (1/2, 1/2, 1/2)": [42, 42, 42, 42, 56, 56, 56, 56, 73, 73, 73, 73, 78, 78, 78, 78, 88, 88, 88, 88, 100, 100, 100, 100, 128, 128, 128, 128, 159, 159, 159, 159, 182, 182, 182, 182, 197, 197, 197, 197, 221, 221, 221, 221, 235, 235, 235, 235, 247, 247, 247, 247, 282, 282, 282, 282, 316, 316, 316, 316], "q = (1/2, 1/2, 0)": [42, 42, 42, 42, 56, 56, 56, 56, 72, 72, 72, 72, 78, 78, 78, 78, 90, 90, 90, 90, 98, 98, 98, 98, 128, 128, 128, 128, 158, 158, 158, 158, 179, 179, 179, 179, 202, 202, 202, 202, 217, 217, 217, 217, 237, 237, 237, 237, 246, 246, 246, 246, 282, 282, 282, 282, 316, 316, 316, 316], "q = (0, 1/2, 0)": [46, 46, 47, 47, 51, 51, 54, 54, 69, 69, 76, 76, 78, 78, 79, 79, 86, 86, 89, 89, 94, 94, 100, 100, 126, 126, 135, 135, 158, 158, 161, 161, 172, 172, 185, 185, 202, 202, 204, 204, 212, 212, 219, 219, 233, 233, 240, 240, 241, 241, 255, 255, 279, 279, 283, 283, 315, 315, 317, 317], "q = (0, 1/2, 1/2)": [46, 46, 47, 47, 51, 51, 54, 54, 68, 68, 75, 75, 77, 77, 79, 79, 87, 87, 94, 94, 94, 94, 101, 101, 126, 126, 129, 129, 160, 160, 161, 161, 179, 179, 187, 187, 191, 191, 196, 196, 222, 222, 223, 223, 228, 228, 239, 239, 244, 244, 253, 253, 280, 280, 283, 283, 315, 315, 317, 317]}, "dispersion_cm-1": {"(ζ, 0, 0)": {"ζ = 0": [0, 0, 0, 27, 27, 32, 44, 47, 48, 49, 49, 51, 51, 52, 61, 67, 75, 78, 85, 90, 100, 100, 100, 101, 104, 112, 113, 122, 124, 148, 167, 169, 170, 175, 177, 181, 183, 184, 190, 193, 195, 206, 212, 213, 216, 217, 218, 222, 258, 272, 272, 276, 288, 288, 301, 306, 317, 319, 330, 340], "ζ = 1/4*": [16, 16, 27, 27, 27, 31, 41, 44, 49, 50, 51, 51, 52, 56, 60, 67, 70, 81, 84, 90, 97, 97, 102, 106, 110, 111, 115, 121, 123, 142, 166, 167, 172, 176, 176, 183, 183, 188, 189, 194, 195, 207, 212, 212, 214, 215, 218, 222, 259, 270, 271, 272, 288, 290, 302, 306, 317, 319, 332, 339], "ζ = 1/2": [26, 26, 28, 28, 30, 30, 43, 43, 50, 50, 51, 51, 55, 55, 62, 62, 72, 72, 90, 90, 94, 94, 107, 107, 113, 113, 120, 120, 126, 126, 165, 165, 174, 174, 179, 179, 186, 186, 195, 195, 201, 201, 211, 211, 213, 213, 220, 220, 263, 263, 271, 271, 289, 289, 304, 304, 318, 318, 336, 336]}, "(0, ζ, 0)": {"ζ = 0": [0, 0, 0, 27, 27, 32, 44, 47, 48, 49, 49, 51, 52, 54, 61, 67, 74, 78, 83, 85, 90, 100, 100, 103, 112, 113, 122, 124, 148, 159, 167, 170, 175, 177, 177, 181, 183, 184, 193, 195, 206, 212, 213, 214, 216, 216, 218, 258, 272, 272, 274, 274, 280, 288, 288, 301, 317, 319, 330, 334], "ζ = 1/4*": [-27, 38, 38, 46, 53, 56, 57, 58, 64, 66, 68, 69, 71, 74, 77, 79, 82, 84, 89, 91, 97, 98, 106, 109, 112, 116, 130, 140, 147, 163, 164, 172, 179, 182, 189, 193, 197, 197, 200, 202, 204, 204, 215, 222, 223, 227, 234, 238, 245, 248, 265, 267, 282, 284, 284, 288, 315, 318, 319, 322], "ζ = 1/2": [46, 46, 47, 47, 51, 51, 54, 54, 69, 69, 76, 76, 78, 78, 79, 79, 86, 86, 89, 89, 94, 94, 100, 100, 126, 126, 135, 135, 158, 158, 161, 161, 172, 172, 185, 185, 202, 202, 204, 204, 212, 212, 219, 219, 233, 233, 240, 240, 241, 241, 255, 255, 279, 279, 283, 283, 315, 315, 317, 317]}, "(0, 0, ζ)": {"ζ = 0": [0, 0, 0, 27, 27, 32, 44, 47, 48, 49, 49, 51, 51, 52, 61, 67, 74, 83, 85, 85, 91, 100, 100, 100, 103, 112, 113, 122, 143, 148, 167, 169, 170, 175, 177, 177, 182, 184, 193, 195, 206, 212, 213, 214, 216, 218, 218, 222, 272, 272, 274, 276, 280, 288, 295, 301, 317, 319, 332, 334], "ζ = 1/4*": [13, 15, 20, 26, 27, 33, 38, 44, 45, 47, 54, 54, 54, 55, 61, 62, 73, 77, 83, 84, 93, 97, 102, 104, 106, 110, 115, 121, 143, 147, 164, 167, 174, 174, 180, 180, 180, 185, 192, 192, 207, 211, 213, 215, 217, 217, 218, 221, 271, 271, 275, 276, 280, 286, 297, 301, 317, 318, 332, 334], "ζ = 1/2": [25, 25, 27, 27, 27, 27, 38, 38, 43, 43, 55, 55, 56, 56, 62, 62, 70, 70, 83, 83, 95, 95, 106, 106, 108, 108, 118, 118, 145, 145, 164, 164, 176, 176, 181, 181, 183, 183, 190, 190, 209, 209, 215, 215, 217, 217, 219, 219, 271, 271, 276, 276, 282, 282, 300, 300, 317, 317, 333, 333]}}, "density_of_states": {"bin_width_cm-1": 20, "percent_of_modes": [1, 3, 11, 11, 10, 6, 4, 3, 6, 10, 8, 7, 4, 3, 6, 5, 2], "percent_imaginary": 0.8}, "mean_frequency_cm-1": null, "zero_point_energy_meV_per_atom": null, "vibrational_entropy_J_per_K_mol_atoms": null, "isochoric_heat_capacity_J_per_K_mol_atoms": null}, "ground_state": {"method": "r²SCAN", "program": "our DFT code", "energy_above_hull_meV_per_atom": 0, "magnetic_order": "none"}, "notes_on_the_results": {"notes": ["It isn't settled whether any mode is imaginary. Although no mode is imaginary at the wavevectors that were calculated, the interpolation makes 0.8% of the modes between them imaginary, down to 37i cm⁻¹. Calculated directly at q = (0, 1/5, 0), where it gave 34i, the lowest mode is 35 cm⁻¹. At its other dips, calculated directly, the lowest mode is 31 cm⁻¹ at q = (1/2, 1/8, 1/2).", "The zone's boundary is listed only where a wave doubles the cell. The softest mode there has 36% of its kinetic energy on Sb, 36% on Cd, 19% on S and 10% on Cl, and moves the atoms mostly along a.", "The sums over the modes don't count as values, since they need every mode to be real, which is in doubt. With every imaginary mode, which is 0.8% of all, taken as a real one of the same size, the sums over the zone give a mean frequency of 158 cm⁻¹, a zero-point energy of 29.4 meV per atom, and at 298 K an entropy of 37.4 and a heat capacity of 23.5 J/(K·mol of atoms). The lowest gap in the spectrum runs from 306 to 315 cm⁻¹."]}, "run_times": {"this_property": ["Our DFT code, r²SCAN single point, 3 runs (20 atoms): from 28 s (60 k-points) to 31 s (72 k-points) on 4 vCPUs (AMD EPYC), summing to 88 s.", "Our DFT code, r²SCAN single point, 98 runs: from 13 s (20 atoms, 48 k-points) to 5.4 min (160 atoms, 9 k-points) on 16 vCPUs (AMD EPYC), summing to 1.8 h.", "Our DFT code, r²SCAN DFPT permittivity and Born charges with their ground state (20 atoms, 40 k-points, further k-points of its own for the field's response): 80 s on 16 vCPUs (AMD EPYC).", "phonopy, phonon spectrum and thermal properties from given force constants (20 atoms): 4 s on 4 vCPUs (AMD EPYC).", "phonopy, phonon density of states from given force constants (20 atoms): 3 s on 4 vCPUs (AMD EPYC).", "phonopy, phonon dispersion from given force constants (20 atoms): 2 s on 4 vCPUs (AMD EPYC).", "Together these used 29 vCPU-hours."]}}